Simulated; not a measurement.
{"material": "amorphous SiO₂/largely crystalline HfO₂ with an oxide layer of 75% Te and 25% Ga", "family": "dipole layers between amorphous silica and largely crystalline hafnia", "design": {"dopant": "Ga", "codopant": "Te", "share": 75}, "added_cations_1e14_per_cm2": {"Ga": 1.81, "Te": 5.44}, "method": "Learned potentials made this structure. NEP89 quenched the two films, and PET-MAD relaxed them, and then, with every mass set to 25 u, melted the middle of the stack at 5000 K, held it at 3200 K for 4.5 ps, cooled it to 1400 K in 9 ps and then to 100 K, and relaxed it. r²SCAN at 500 eV (PAW, Γ point, dipole correction) then relaxed it for up to 12 steps, towards 0.12 eV/Å. Atoms tagged 0 stayed where the potentials put them, and those tagged 2 moved as one body. The undoped stacks' and crystalline oxides' values were calculated beforehand in the DFT code, with the same PAW files. A threshold shift is the vacuum step of a blank, which is the same stack with a layer of HfO₂, less this stack's.", "check_against_measurements": "This method missed its check: for six elements, differences between mean shifts were 0.32 V off, where 0.25 was allowed and predicting no change gives 0.44. That supports a large change's direction, and not its size. The other quantities are unchecked. No measured shift was compared for Ga. No measured shift was compared for Te.", "limits": "There is no silicon channel, gate metal or fixed charge, and the layer was put at the interface by hand. The potentials have no explicit long-range electrostatics. PET-MAD's energies favour large dipoles more than r²SCAN's do, so it probably exaggerates differences between layers. The slab's free faces can set its gap. The melt's height is fixed by an assumed volume for each oxide, which the added thickness mostly repeats.", "note": "This is one small glass. Its step scatters from glass to glass by 0.6 to 1.2 V, depending on the layer, so only the mean of many is a prediction. A state's shares are as the DFT code divides it among the atoms, and another division would give other shares.", "zero_of_the_shifts": "The blank only adds HfO₂ to HfO₂, which should shift nothing, yet its vacuum step lies 0.26 ± 0.05 V from that of the stack with no layer, for an unknown cause. So the zero of these shifts is unsure by about that much, and those from the blank were mostly more negative than the measured ones.", "threshold_shift_of_all_cells_V": {"mean": -0.64, "standard_error": 0.068, "cells": 127, "mean_from_the_stack_with_no_layer": -0.374}, "r2SCAN": {"vacuum_step_hafnia_less_silica_eV": -0.742, "slab_gap_eV": 3.727, "highest_filled_state_shares": {"Si": 0.0, "O": 0.83, "Hf": 0.03, "Ga": 0.0, "Te": 0.13}, "lowest_empty_state_shares": {"Si": 0.01, "O": 0.44, "Hf": 0.03, "Ga": 0.0, "Te": 0.51}, "threshold_shift_V": -0.731, "largest_force_left_eV_per_angstrom": 0.118, "dopants": {"Ga": {"effective_coordination_number": 3.6, "oxygen_bond_angstrom": 1.831, "share_of_its_oxygens_on_Si": 0.38, "share_of_its_oxygens_on_Hf": 0.38}, "Te": {"effective_coordination_number": 3.16, "oxygen_bond_angstrom": 1.913, "share_of_its_oxygens_on_Si": 0.17, "share_of_its_oxygens_on_Hf": 0.56}}, "Si_O_Si_bridges": 45, "oxygens_on_one_Si": 6, "O_O_bonds": 0}, "structure_from_the_learned_potentials": {"cell_angstrom": [10.5, 10.5, 30.0], "elements": "Si Si O O O O O Si O O Si O O O Si O O O Si O O Si Si O O O O Si O O O O Si O Si O Si O Si O O O O O Si O Si Si Si O O Si Si O O O O O O Si O O O O O Si O Si Si O Si O O O O Hf O Hf Hf Hf O O O O O O Hf Hf Hf O O O Hf Hf Hf O O O O O Hf O O O O Hf Hf O O Hf O Hf O O O Hf Hf O O O Hf Hf O O Hf O Hf Hf O Hf O Hf O O O O O O O O O O O O O O O O O Ga O O O Te Te Te O Te O O O O Ga O Te O Te", "tags": "00011101010000001100100100011011000111101101111110000000010110110001011022212212211211211212211211212222111122221212121212111122212211111111222211111111111111111111111", "positions_angstrom": [[7.484, 8.54, 6.362], [7.099, 0.85, 6.351], [1.597, 6.34, 6.02], [6.993, 2.453, 10.932], [4.069, 6.244, 11.85], [8.306, 9.71, 11.798], [4.735, 9.194, 9.029], [1.506, 7.85, 11.205], [6.748, 2.186, 5.485], [0.012, 0.619, 11.25], [2.865, 2.581, 6.487], [6.34, 3.605, 7.595], [8.898, 7.745, 6.409], [1.711, 3.65, 6.051], [1.023, 4.974, 6.662], [5.766, 0.5, 7.251], [2.964, 3.897, 12.653], [8.149, 4.531, 12.063], [5.43, 6.338, 6.126], [4.28, 2.982, 5.847], [5.528, 4.153, 12.235], [6.027, 9.98, 8.501], [9.657, 0.68, 8.181], [10.328, 3.118, 11.565], [5.428, 6.012, 7.741], [2.886, 7.628, 7.977], [1.308, 4.886, 8.264], [4.052, 4.651, 11.705], [1.57, 6.446, 10.399], [9.919, 5.189, 6.47], [6.664, 0.26, 9.732], [10.422, 5.571, 12.752], [6.574, 5.019, 8.378], [10.076, 2.051, 8.976], [5.82, 3.424, 6.054], [1.913, 2.168, 10.353], [6.932, 9.655, 12.684], [5.942, 0.399, 12.219], [0.923, 6.434, 13.726], [6.456, 7.503, 5.696], [4.479, 1.647, 10.293], [9.857, 5.142, 10.154], [7.07, 8.876, 7.91], [1.747, 7.507, 12.778], [6.835, 4.009, 11.299], [6.546, 4.867, 9.963], [9.726, 4.611, 11.673], [5.963, 1.213, 10.817], [9.623, 9.812, 10.868], [3.097, 2.569, 8.087], [2.08, 8.963, 5.891], [1.762, 10.338, 6.721], [2.645, 7.499, 6.372], [8.332, 1.097, 7.371], [2.472, 10.2, 8.165], [7.482, 9.965, 5.551], [10.321, 6.966, 8.421], [2.58, 8.796, 10.427], [4.007, 6.961, 5.683], [0.552, 5.848, 9.328], [7.288, 9.85, 14.263], [2.395, 1.121, 5.967], [9.369, 10.005, 9.27], [3.731, 4.122, 10.19], [0.201, 0.15, 7.051], [9.241, 6.435, 7.299], [7.943, 5.784, 7.991], [0.306, 2.017, 10.48], [3.154, 8.936, 8.899], [0.021, 8.491, 11.105], [3.31, 2.631, 9.678], [5.884, 4.93, 5.398], [5.557, 4.214, 22.585], [5.559, 7.715, 22.579], [8.085, 0.721, 22.779], [0.011, 7.682, 20.429], [8.082, 7.719, 22.776], [4.3, 0.714, 24.162], [5.257, 0.681, 20.467], [9.55, 4.217, 24.174], [2.83, 7.711, 22.77], [4.022, 8.217, 18.608], [1.396, 7.818, 18.918], [0.31, 0.727, 22.581], [1.293, 4.114, 18.935], [1.393, 5.98, 20.879], [4.302, 4.212, 24.168], [4.085, 7.762, 16.533], [2.674, 9.524, 19.379], [5.59, 2.466, 24.542], [4.176, 2.361, 14.757], [0.306, 4.214, 22.591], [9.551, 7.718, 24.163], [7.768, 6.093, 19.116], [0.2, 4.207, 20.539], [3.151, 2.46, 24.597], [1.397, 9.457, 20.959], [6.62, 4.381, 19.089], [0.342, 9.469, 24.525], [4.76, 6.986, 14.818], [1.719, 9.465, 23.058], [0.308, 7.713, 22.581], [2.834, 0.717, 22.772], [3.152, 9.462, 24.583], [9.404, 2.646, 20.369], [0.067, 0.733, 20.429], [5.195, 4.387, 20.465], [3.844, 0.603, 18.989], [8.401, 5.972, 24.596], [9.554, 0.718, 24.166], [5.561, 0.724, 22.583], [1.715, 2.464, 23.071], [9.056, 0.697, 18.971], [5.59, 9.465, 24.53], [4.251, 2.456, 20.646], [6.967, 5.967, 23.068], [2.853, 2.407, 19.054], [8.082, 4.218, 22.788], [3.726, 4.219, 19.105], [3.152, 5.967, 24.594], [5.249, 7.79, 20.428], [6.969, 9.469, 23.066], [1.469, 2.417, 20.912], [2.212, 8.362, 16.214], [7.958, 9.402, 19.167], [6.822, 2.286, 20.823], [4.299, 7.712, 24.158], [1.714, 5.962, 23.07], [8.403, 9.468, 24.594], [2.521, 5.817, 18.893], [0.341, 5.969, 24.542], [6.966, 2.468, 23.073], [4.064, 6.172, 20.414], [9.147, 7.748, 18.892], [6.697, 9.481, 20.87], [9.845, 3.783, 15.981], [6.613, 6.084, 20.958], [9.373, 5.734, 20.334], [9.441, 9.458, 20.661], [1.256, 2.681, 14.491], [8.403, 2.467, 24.602], [5.59, 5.966, 24.534], [0.342, 2.464, 24.545], [2.831, 4.213, 22.785], [8.232, 5.708, 17.199], [4.096, 9.454, 20.87], [6.6, 7.74, 18.91], [1.835, 5.458, 14.589], [6.173, 8.268, 12.396], [4.953, 7.184, 13.1], [6.574, 0.661, 18.858], [2.486, 3.44, 16.773], [1.376, 0.666, 18.922], [8.216, 4.682, 15.606], [0.478, 7.674, 16.663], [6.701, 0.024, 16.01], [7.905, 9.523, 17.012], [7.824, 2.252, 19.123], [3.736, 5.978, 17.278], [0.976, 5.925, 17.143], [5.204, 9.447, 16.199], [10.487, 7.271, 14.796], [1.12, 4.243, 15.79], [4.646, 2.392, 17.559], [2.73, 2.205, 13.529], [6.998, 3.364, 16.024], [4.368, 3.7, 16.304]]}, "structure_after_r2SCAN": {"cell_angstrom": [10.5, 10.5, 30.0], "elements": "Si Si O O O O O Si O O Si O O O Si O O O Si O O Si Si O O O O Si O O O O Si O Si O Si O Si O O O O O Si O Si Si Si O O Si Si O O O O O O Si O O O O O Si O Si Si O Si O O O O Hf O Hf Hf Hf O O O O O O Hf Hf Hf O O O Hf Hf Hf O O O O O Hf O O O O Hf Hf O O Hf O Hf O O O Hf Hf O O O Hf Hf O O Hf O Hf Hf O Hf O Hf O O O O O O O O O O O O O O O O O Ga O O O Te Te Te O Te O O O O Ga O Te O Te", "tags": "00011101010000001100100100011011000111101101111110000000010110110001011022212212211211211212211211212222111122221212121212111122212211111111222211111111111111111111111", "positions_angstrom": [[7.484, 8.54, 6.362], [7.099, 0.85, 6.351], [1.597, 6.34, 6.02], [6.968, 2.503, 10.916], [4.086, 6.32, 11.708], [8.33, 9.787, 11.772], [4.735, 9.194, 9.029], [1.503, 7.86, 11.177], [6.748, 2.186, 5.485], [0.064, 0.614, 11.218], [2.865, 2.581, 6.487], [6.34, 3.605, 7.595], [8.898, 7.745, 6.409], [1.711, 3.65, 6.051], [1.023, 4.974, 6.662], [5.766, 0.5, 7.251], [2.903, 4.046, 12.612], [8.138, 4.567, 12.062], [5.43, 6.338, 6.126], [4.28, 2.982, 5.847], [5.494, 4.213, 12.221], [6.027, 9.98, 8.501], [9.657, 0.68, 8.181], [10.284, 3.107, 11.572], [5.428, 6.012, 7.741], [2.886, 7.628, 7.977], [1.308, 4.886, 8.264], [4.032, 4.723, 11.658], [1.569, 6.454, 10.381], [9.919, 5.189, 6.47], [6.656, 0.293, 9.714], [10.439, 5.588, 12.724], [6.574, 5.019, 8.378], [10.076, 2.051, 8.976], [5.82, 3.424, 6.054], [1.901, 2.239, 10.355], [6.931, 9.704, 12.601], [5.931, 0.452, 12.187], [0.899, 6.518, 13.689], [6.456, 7.503, 5.696], [4.46, 1.671, 10.278], [9.86, 5.127, 10.147], [7.07, 8.876, 7.91], [1.775, 7.545, 12.74], [6.813, 4.053, 11.305], [6.543, 4.9, 9.961], [9.717, 4.619, 11.674], [5.949, 1.259, 10.787], [9.646, 9.826, 10.85], [3.097, 2.569, 8.087], [2.08, 8.963, 5.891], [1.762, 10.338, 6.721], [2.645, 7.499, 6.372], [8.332, 1.097, 7.371], [2.472, 10.2, 8.165], [7.482, 9.965, 5.551], [10.321, 6.966, 8.421], [2.577, 8.811, 10.418], [4.007, 6.961, 5.683], [0.547, 5.844, 9.326], [7.23, 9.867, 14.189], [2.395, 1.121, 5.967], [9.372, 10.002, 9.256], [3.739, 4.153, 10.154], [0.201, 0.15, 7.051], [9.241, 6.435, 7.299], [7.943, 5.784, 7.991], [0.304, 2.034, 10.477], [3.154, 8.936, 8.899], [0.012, 8.487, 11.085], [3.302, 2.664, 9.673], [5.884, 4.93, 5.398], [5.343, 4.695, 22.354], [5.346, 8.196, 22.347], [7.871, 1.202, 22.548], [-0.188, 8.165, 20.201], [7.868, 8.2, 22.545], [4.087, 1.196, 23.931], [5.036, 1.15, 20.231], [9.336, 4.698, 23.943], [2.617, 8.192, 22.538], [3.758, 8.607, 18.403], [1.154, 8.326, 18.657], [0.096, 1.208, 22.35], [1.123, 4.57, 18.733], [1.2, 6.469, 20.638], [4.088, 4.694, 23.937], [3.921, 8.142, 16.329], [2.461, 10.004, 19.14], [5.377, 2.948, 24.311], [4.06, 2.586, 14.744], [0.092, 4.696, 22.36], [9.337, 8.199, 23.932], [7.58, 6.588, 18.882], [-0.016, 4.691, 20.31], [2.937, 2.942, 24.366], [1.191, 9.932, 20.72], [6.46, 4.882, 18.836], [0.128, 9.95, 24.294], [4.604, 7.355, 14.633], [1.505, 9.946, 22.827], [0.095, 8.194, 22.349], [2.621, 1.199, 22.541], [2.938, 9.944, 24.352], [9.178, 3.146, 20.089], [-0.162, 1.21, 20.203], [5.055, 4.818, 20.236], [3.624, 1.092, 18.735], [8.187, 6.454, 24.365], [9.34, 1.2, 23.935], [5.348, 1.206, 22.352], [1.501, 2.946, 22.84], [8.838, 1.17, 18.757], [5.376, 9.947, 24.299], [4.037, 2.906, 20.47], [6.753, 6.448, 22.836], [2.599, 2.881, 18.933], [7.868, 4.699, 22.557], [3.551, 4.665, 18.933], [2.938, 6.449, 24.363], [5.042, 8.252, 20.209], [6.755, 9.95, 22.835], [1.252, 2.892, 20.686], [2.048, 8.737, 15.989], [7.751, 9.879, 18.983], [6.594, 2.814, 20.549], [4.085, 8.193, 23.926], [1.5, 6.443, 22.839], [8.19, 9.949, 24.363], [2.394, 6.28, 18.723], [0.127, 6.45, 24.311], [6.753, 2.95, 22.842], [3.897, 6.614, 20.237], [8.943, 8.234, 18.683], [6.478, 9.943, 20.661], [9.728, 4.11, 16.063], [6.438, 6.563, 20.726], [9.183, 6.216, 20.096], [9.229, 9.936, 20.466], [1.128, 2.939, 14.49], [8.189, 2.948, 24.37], [5.376, 6.447, 24.303], [0.129, 2.946, 24.314], [2.617, 4.695, 22.554], [8.119, 6.185, 16.966], [3.884, 9.928, 20.615], [6.38, 8.212, 18.676], [1.811, 5.601, 14.608], [6.202, 8.323, 12.231], [4.892, 7.346, 12.926], [6.386, 1.097, 18.664], [2.451, 3.66, 16.738], [1.144, 1.144, 18.714], [8.216, 5.085, 15.446], [0.331, 8.039, 16.478], [6.575, 0.331, 15.746], [7.74, 9.935, 16.846], [7.599, 2.721, 18.844], [3.622, 6.364, 17.084], [0.865, 6.337, 17.028], [5.034, 9.852, 16.025], [10.41, 7.415, 14.641], [1.025, 4.47, 15.841], [4.818, 2.919, 17.465], [2.596, 2.399, 13.567], [6.901, 3.854, 15.773], [4.32, 4.07, 16.173]]}, "run_times": ["melt and quench of 2 cells with the learned potential PET-MAD, 64 runs (167 atoms): 2,304 to 5,700 s each on 4 vCPUs (AMD EPYC, Intel Xeon).", "r²SCAN relaxation, 128 runs (167 atoms): 124 to 1,288 s each on 16 vCPUs (AMD EPYC, Intel Xeon).", "HSE06 single point, 3 runs (167 atoms): 437 to 602 s each on 16 vCPUs (AMD EPYC)."]}